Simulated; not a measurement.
{"formula": "TbB3O6", "space_group": "C2/c", "property": "band gap under pressure", "method": {"name": "r²SCAN, from cells of slightly less and more volume with the shape and atoms relaxed, at 0 K", "program": "our DFT code", "known_error": "In our tests of r²SCAN on nine mostly stiff crystals without moments, the gap's dE/d ln V was on average 1.0 eV from the measured one and its dE/dP 7 meV per GPa, though a soft crystal's error per GPa can be many times that; none of those tests used our PAW files with 4f in the core."}, "notes": ["With 4f held in the core, the band edges are those of the other electrons, and the real crystal may have a 4f level between them.", "The remaining notes are on the crystal's structure and ground state.", "A real form can lie above another if it is made at high pressure or temperature. DFT can also misrank two forms, as r²SCAN puts rutile above anatase, and hcp Co above bcc.", "Tb is calculated as trivalent, with its 4f electrons held in the core, so their moment and levels are left out. Its PAW file is pslibrary's, regenerated with an added f projector that was set by agreement with VASP.", "Tb's filled 4f level can really lie above the anions' bands, and narrow the gap greatly.", "The gap in r²SCAN is usually too narrow, unless a real 4f level lies inside it."], "caution": "Some of these results are doubtful; see the notes after them.", "values": {"gap_slope_with_pressure_meV_per_GPa": null, "gap_slope_with_log_volume_eV": null, "least_direct_gap_slope_with_log_volume_eV": -5.94, "hydrostatic_bulk_modulus_GPa": 124}, "structure": {"cell": {"a": 9.613, "b": 7.992, "c": 6.178, "beta": 126.03}, "sites": [["Tb", "4e", 0, 0.2019, 0.25], ["B", "4e", 0, 0.7799, 0.25], ["B", "8f", 0.225, 0.4367, 0.0898], ["O", "8f", 0.1011, 0.3135, 0.997], ["O", "8f", 0.1045, 0.1094, 0.7055], ["O", "8f", 0.2005, 0.4061, 0.5061]], "relaxed_in": "r²SCAN", "starting_structure": "a measured one from the Crystallography Open Database"}, "ground_state": {"method": "r²SCAN", "program": "our DFT code", "energy_above_hull_meV_per_atom": 25, "band_gap_eV": 6.37, "magnetic_order_without_4f_moments": "none"}, "notes_on_the_results": {"notes": ["With 2% less and more volume (steps of 0.02 in ln V), and the shape and atoms relaxed, the pressure changes by +2.71 and −2.26 GPa, which is a bulk modulus of 124 GPa. Each 1% of volume changes a by 0.47%, b by 0.42% and c by 0.40%, and the angles too.", "The r²SCAN gap changes by +86 meV when squeezed and by −105 meV when stretched. Those make no single slope, as the top of the valence bands moves to another k-point when squeezed. The squeezed side alone gives a dE/d ln V of −4.28 eV and the stretched side −5.23, and neither counts as a result.", "The least direct gap changes by +116 meV when squeezed and by −121 meV when stretched, so its dE/d ln V is −5.94 eV and its dE/dP is 47.9 meV per GPa.", "Its elastic constants didn't settle whether the structure is mechanically stable, and these results are for it with its symmetry kept.", "The remaining notes are on the crystal's structure and ground state.", "The crystal lies 25 meV per atom above another structure of this formula, one from the Materials Project in space group Pnma."]}, "run_times": {"this_property": ["Our DFT code, r²SCAN relaxation in a fixed cell, 9 runs (20 atoms, 6×6×6 k-mesh): from 15 s (2 steps) to 23 s (6 steps) on 16 vCPUs (AMD EPYC), summing to 3.0 min.", "Our DFT code, r²SCAN single point with band energies, 3 runs (20 atoms, 45 k-points): from 7 s (bands at 61 k-points) to 8 s (bands at 62 k-points) on 16 vCPUs (AMD EPYC), summing to 22 s.", "Together these used 54 vCPU-minutes."]}}